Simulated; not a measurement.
{"material": "HfRu on ZnO(0001)", "family": "contacts to zinc oxide and gallium oxide", "design": {"semiconductor": "ZnO", "face": "(0001)", "contact": "HfRu"}, "name": "HfRu on ZnO(0001)", "semiconductor": "ZnO", "semiconductor_face": "(0001)", "contact": "HfRu", "contact_structure": "relaxed from COD 1538250", "contact_space_group": "Pm-3m", "spin": "none, so any magnetic order is left out", "terminating_element": null, "segregated_element": null, "method": "Periodic cells of alternating semiconductor and contact, each with two interfaces and its own orientation of the contact, which takes the strain. The learned potential PET-MAD chose each cell's endings and arrangement. Our DFT code then relaxed all but the semiconductor's middle in r²SCAN (PAW, 480 eV). A barrier joins r²SCAN's Fermi level to the bulk's HSE06 band edges through the electrostatic potential in that middle, with spin–orbit coupling in the valence edge. It is the named face's, and the interface energy is the mean of that face's and the opposite one's. The interface energy is against the bulk semiconductor and the strained contact, whose strain energy is the learned potential's, at the chemical potentials given, which are in the middle of any range that is left free, and against the pure element for any added atoms. That with no reservoir has each cell at the potentials that favour it least, of those that the two crystals allow. A relaxation has settled once its forces are under 0.12 eV/Å and the next step promises under 0.03 eV, or once they are under 0.35 eV/Å and two steps have gained under 0.03 eV.", "check_against_measurements": {"summary": "This method failed its comparison with measurements on such contacts. Against published electron barriers of 28 contacts on ZnO and β-Ga₂O₃, it was 0.57 eV off (root mean square), and 0.28 eV too low on average. The difference between two contacts was 0.75 eV off, which is worse than the 0.25 eV of predicting none, as it makes barriers vary with the metal far more than measured ones do. Compounds and interface energies are unchecked. That comparison came before the search was made to favour stoichiometric faces, and a rerun of most of its cases was still worse than predicting none. The calculated gaps of ZnO and β-Ga₂O₃ are only 2.50 and 4.19 eV, against a measured 3.35 (as quoted in Allen's thesis, University of Canterbury, 2008) and 4.88 (as quoted by Mock et al., Physical Review B 96, 245205, 2017), so hole barriers are probably too low. So these values are this method's, and aren't known to be a real contact's.", "properties": {}}, "notes": ["on this polar face the barrier is rough, as the potential's slope in the semiconductor's middle is followed in a straight line to the face", "every interface is clean and at 0 K; the search lets the outer 3 to 4 Å of each crystal mix, which for a reactive metal can take up most or all of the contact, as that may be only 11 Å thick", "the search is short and can miss the lowest arrangement, and the barriers have no image lowering or band bending", "the k-mesh is shifted to leave out the zone's centre, so states at a band's very edge aren't sampled; a negative barrier means that the Fermi level lies in the band, and its size is rough", "VASP supplied the band edges' small steps from the k-mesh to the true extrema, and the spin–orbit shift", "in choosing the cells, any more or less O than a stoichiometric face has was priced at whichever end of the semiconductor's range of chemical potentials favours it least", "the search could add or remove outer atoms, so the element that meets the contact needn't be the one that usually ends this face"], "caution": "Some of these results are doubtful; see the notes after them.", "electron_barrier_eV": -0.43, "hole_barrier_eV": 2.93, "hse06_band_gap_eV": 2.5, "interface_energy_J_per_m2": -1.71, "interface_energy_with_no_reservoir_J_per_m2": 0.29, "values_are": "means over the cells", "cells_without_a_result": 0, "barrier_standard_error_eV": 0.27, "barrier_standard_error_is": "from the 0.27 eV by which such a contact's cells usually scatter", "chemical_potentials_against_the_elements_eV": {"Zn": -1.64, "O": -1.64, "Hf": -0.86, "Ru": -0.86}, "cells": [{"contact_face": "(111)", "contact_strains_percent": [-6.2, -6.2], "area_angstrom2": 63.6, "formula": "Hf30O62Ru23Zn56", "electron_barrier_eV": -0.43, "hole_barrier_eV": 2.93, "interface_energy_J_per_m2": -1.71, "rough_electron_barrier_at_the_opposite_face_eV": -0.4, "depth_of_the_deepest_atom_whose_bonding_differs_from_the_bulks_angstrom": 5.2, "k_mesh": [4, 4, 1], "largest_force_eV_per_angstrom": 0.045, "relaxation_settled": true, "thickest_mixed_layer_angstrom": 3.3, "contact_atoms": 53, "contact_atoms_over_3.6_angstrom_from_the_semiconductors": 28, "structure_from_the_learned_potential": {"lattice_angstrom": [[-1.619, 8.415, 0.0], [-6.478, -5.61, 0.0], [-1.26, -1.858, 36.705]], "species": ["Ru", "Ru", "Ru", "Ru", "Hf", "Hf", "Hf", "Hf", "Ru", "Ru", "Ru", "Ru", "Zn", "Hf", "O", "Hf", "Hf", "O", "Zn", "Hf", "O", "O", "O", "O", "O", "Hf", "Zn", "Zn", "Zn", "Zn", "Zn", "O", "O", "O", "O", "O", "O", "O", "Zn", "Zn", "Zn", "Zn", "Zn", "Zn", "Zn", "O", "O", "O", "O", "O", "O", "O", "Zn", "Zn", "Zn", "Zn", "Zn", "Zn", "Zn", "O", "O", "O", "O", "O", "O", "O", "Zn", "Zn", "Zn", "Zn", "Zn", "Zn", "Zn", "O", "O", "O", "O", "O", "O", "O", "Zn", "Zn", "Zn", "Zn", "Zn", "Zn", "Zn", "O", "O", "O", "O", "O", "O", "O", "Zn", "Zn", "Zn", "Zn", "Zn", "Zn", "Zn", "O", "O", "O", "O", "O", "O", "O", "Zn", "Zn", "Zn", "Zn", "Zn", "Zn", "Zn", "Zn", "Zn", "Zn", "Zn", "Zn", "O", "O", "O", "Zn", "Zn", "O", "O", "O", "O", "Hf", "O", "O", "O", "Hf", "Hf", "Hf", "Hf", "O", "O", "O", "Ru", "Ru", "Ru", "Hf", "Hf", "Hf", "Hf", "Ru", "Ru", "Ru", "Ru", "Hf", "Hf", "Hf", "Hf", "Ru", "Ru", "Ru", "Ru", "Hf", "Hf", "Hf", "Hf", "Ru", "Ru", "Ru", "Ru", "Hf", "Hf", "Hf", "Hf"], "cartesian_positions_angstrom": [[-2.688, -1.488, -16.174], [-5.922, -4.263, -16.08], [-3.475, 2.729, -16.102], [-6.741, -0.095, -16.046], [-5.908, 2.182, -15.018], [-1.889, 0.842, -15.089], [-2.702, 5.054, -14.989], [-5.12, -1.849, -14.873], [-7.571, -2.526, -14.214], [-5.175, 4.557, -14.273], [-8.308, 1.859, -14.148], [-4.208, 0.444, -14.041], [-2.552, -1.586, -13.546], [-7.309, 0.112, -12.595], [-2.235, 4.28, -12.887], [-5.76, -4.306, -12.957], [-3.774, 2.893, -12.823], [-5.986, -2.134, -12.705], [-2.045, 0.644, -12.356], [-4.531, -1.101, -11.762], [-5.722, 0.316, -11.047], [-4.49, 2.812, -10.842], [-6.974, 3.896, -10.884], [-3.166, -2.032, -10.688], [-1.612, 6.495, -10.731], [-6.425, 2.017, -10.241], [-2.807, 1.69, -10.13], [-4.892, 4.62, -10.122], [-6.83, -3.402, -10.062], [-1.685, -0.796, -10.23], [-1.325, 4.45, -9.913], [-6.45, 1.904, -8.274], [-3.202, 1.847, -8.217], [-4.864, 4.626, -8.194], [-6.479, -3.748, -8.143], [-1.601, -0.934, -8.247], [-4.879, -0.936, -8.184], [-1.634, 4.712, -8.026], [-4.854, -2.753, -7.543], [-6.404, -0.059, -7.463], [-3.282, -0.064, -7.565], [-4.752, 2.803, -7.474], [-3.281, 5.65, -7.509], [-1.621, 2.794, -7.436], [-0.066, 0.022, -7.489], [-4.856, -2.811, -5.565], [-6.477, 0.017, -5.528], [-3.231, -0.003, -5.585], [-4.852, 2.796, -5.555], [0.004, -0.006, -5.559], [-1.624, 2.806, -5.506], [-3.256, 5.617, -5.558], [-6.462, -3.738, -4.891], [-1.631, 4.692, -4.894], [-4.845, -0.942, -4.9], [-6.478, 1.876, -4.883], [-1.63, -0.932, -4.891], [-3.238, 1.84, -4.884], [-4.867, 4.677, -4.892], [-6.478, -3.74, -2.929], [-1.619, 4.675, -2.929], [-4.858, -0.935, -2.929], [-6.478, 1.87, -2.929], [-1.619, -0.935, -2.929], [-3.239, 1.87, -2.929], [-4.858, 4.675, -2.929], [-4.858, -2.805, -2.296], [-6.478, 0.0, -2.296], [-3.239, 0.0, -2.296], [-4.858, 2.805, -2.296], [0.0, 0.0, -2.296], [-1.619, 2.805, -2.296], [-3.239, 5.61, -2.296], [-4.858, -2.805, -0.316], [-6.478, 0.0, -0.316], [-3.239, 0.0, -0.316], [-4.858, 2.805, -0.316], [0.0, 0.0, -0.316], [-1.619, 2.805, -0.316], [-3.239, 5.61, -0.316], [-6.478, -3.74, 0.316], [-1.619, 4.675, 0.316], [-4.858, -0.935, 0.316], [-6.478, 1.87, 0.316], [-1.619, -0.935, 0.316], [-3.239, 1.87, 0.316], [-4.858, 4.675, 0.316], [-6.478, -3.74, 2.296], [-1.619, 4.675, 2.296], [-4.858, -0.935, 2.296], [-6.478, 1.87, 2.296], [-1.619, -0.935, 2.296], [-3.239, 1.87, 2.296], [-4.858, 4.675, 2.296], [-4.858, -2.805, 2.929], [-6.478, 0.0, 2.929], [-3.239, 0.0, 2.929], [-4.858, 2.805, 2.929], [0.0, 0.0, 2.929], [-1.619, 2.805, 2.929], [-3.239, 5.61, 2.929], [-4.879, -2.838, 4.915], [-6.452, -0.012, 4.93], [-3.216, 0.066, 4.921], [-4.874, 2.795, 4.912], [-0.02, -0.003, 4.959], [-1.629, 2.786, 4.915], [-3.245, 5.615, 4.911], [-6.51, -3.758, 5.594], [-1.63, 4.675, 5.519], [-4.774, -0.953, 5.446], [-6.458, 1.897, 5.62], [-1.673, -0.921, 5.573], [-3.25, 1.912, 5.688], [-4.859, 4.628, 5.581], [-6.317, 0.032, 7.523], [-4.43, -3.055, 7.617], [-3.482, 5.204, 7.668], [-7.812, 1.864, 7.737], [-1.418, 3.563, 7.724], [-4.737, -1.043, 7.49], [-6.433, -3.535, 7.66], [-1.685, -1.184, 7.595], [-3.609, 2.144, 8.079], [-3.257, -0.564, 8.703], [-4.196, 1.025, 9.516], [-7.881, 2.622, 9.475], [-4.502, -3.351, 9.6], [-1.691, 2.848, 9.581], [-6.439, -3.821, 9.808], [-2.984, 5.271, 10.073], [-2.799, -1.198, 10.597], [-6.953, 0.343, 10.792], [-2.35, 7.237, 10.958], [-4.778, 5.135, 11.06], [-5.013, 1.053, 11.312], [-1.684, 4.096, 11.192], [-6.274, -2.398, 11.424], [-0.846, 0.824, 11.5], [-5.526, 3.076, 11.537], [-3.252, -1.0, 12.676], [-3.75, 3.216, 12.792], [-7.257, 0.495, 12.885], [-1.969, 1.248, 13.177], [-5.66, -1.724, 13.254], [-6.455, 2.902, 13.467], [-3.142, 5.578, 13.725], [-4.773, 0.892, 14.427], [-1.482, 3.668, 14.649], [-3.948, -3.322, 14.663], [-0.706, -0.529, 14.758], [-7.086, 0.391, 15.6], [-3.919, 3.11, 15.51], [-6.39, -3.783, 15.597], [-3.216, -0.911, 15.537], [-6.357, 2.744, 16.613], [-3.133, 5.543, 16.62], [-5.557, -1.47, 16.66], [-2.322, 1.336, 16.653], [-1.532, 3.674, 17.601], [-4.738, 0.886, 17.633], [-0.71, -0.539, 17.598], [-3.918, -3.344, 17.581], [-7.171, 0.4, 18.648], [-3.936, 3.2, 18.635], [-6.376, -3.798, 18.606], [-3.132, -0.993, 18.615], [-2.297, 1.344, 19.663], [-5.566, -1.488, 19.622], [-3.123, 5.541, 19.639], [-6.395, 2.756, 19.644]]}, "structure_relaxed_in_r2scan": {"lattice_angstrom": [[-1.619, 8.415, 0.0], [-6.478, -5.61, 0.0], [-1.272, -1.881, 36.629]], "species": ["Ru", "Ru", "Ru", "Ru", "Hf", "Hf", "Hf", "Hf", "Ru", "Ru", "Ru", "Ru", "Zn", "Hf", "O", "Hf", "Hf", "O", "Zn", "Hf", "O", "O", "O", "O", "O", "Hf", "Zn", "Zn", "Zn", "Zn", "Zn", "O", "O", "O", "O", "O", "O", "O", "Zn", "Zn", "Zn", "Zn", "Zn", "Zn", "Zn", "O", "O", "O", "O", "O", "O", "O", "Zn", "Zn", "Zn", "Zn", "Zn", "Zn", "Zn", "O", "O", "O", "O", "O", "O", "O", "Zn", "Zn", "Zn", "Zn", "Zn", "Zn", "Zn", "O", "O", "O", "O", "O", "O", "O", "Zn", "Zn", "Zn", "Zn", "Zn", "Zn", "Zn", "O", "O", "O", "O", "O", "O", "O", "Zn", "Zn", "Zn", "Zn", "Zn", "Zn", "Zn", "O", "O", "O", "O", "O", "O", "O", "Zn", "Zn", "Zn", "Zn", "Zn", "Zn", "Zn", "Zn", "Zn", "Zn", "Zn", "Zn", "O", "O", "O", "Zn", "Zn", "O", "O", "O", "O", "Hf", "O", "O", "O", "Hf", "Hf", "Hf", "Hf", "O", "O", "O", "Ru", "Ru", "Ru", "Hf", "Hf", "Hf", "Hf", "Ru", "Ru", "Ru", "Ru", "Hf", "Hf", "Hf", "Hf", "Ru", "Ru", "Ru", "Ru", "Hf", "Hf", "Hf", "Hf", "Ru", "Ru", "Ru", "Ru", "Hf", "Hf", "Hf", "Hf"], "cartesian_positions_angstrom": [[-2.691, -1.457, -16.155], [-5.924, -4.238, -16.068], [-3.477, 2.752, -16.065], [-6.746, -0.058, -16.02], [-5.917, 2.224, -14.987], [-1.888, 0.859, -15.056], [-2.698, 5.089, -14.95], [-5.118, -1.846, -14.878], [-7.563, -2.511, -14.142], [-5.164, 4.585, -14.268], [-8.302, 1.89, -14.107], [-4.255, 0.457, -14.042], [-2.562, -1.556, -13.533], [-7.22, 0.098, -12.655], [-2.242, 4.326, -12.872], [-5.734, -4.268, -12.928], [-3.756, 2.9, -12.807], [-6.028, -2.114, -12.641], [-2.002, 0.651, -12.336], [-4.52, -1.102, -11.752], [-5.715, 0.278, -11.0], [-4.488, 2.79, -10.82], [-6.969, 3.916, -10.836], [-3.163, -2.036, -10.663], [-1.599, 6.425, -10.696], [-6.438, 2.002, -10.267], [-2.847, 1.643, -10.145], [-4.972, 4.605, -10.145], [-6.888, -3.412, -10.076], [-1.654, -0.858, -10.256], [-1.292, 4.478, -9.927], [-6.447, 1.906, -8.298], [-3.205, 1.839, -8.224], [-4.874, 4.623, -8.202], [-6.489, -3.753, -8.148], [-1.589, -0.933, -8.25], [-4.875, -0.931, -8.131], [-1.636, 4.713, -8.034], [-4.863, -2.764, -7.558], [-6.42, -0.05, -7.466], [-3.262, -0.065, -7.572], [-4.756, 2.801, -7.494], [-3.289, 5.648, -7.535], [-1.623, 2.801, -7.457], [-0.058, 0.02, -7.496], [-4.858, -2.816, -5.564], [-6.478, 0.018, -5.519], [-3.226, -0.004, -5.578], [-4.851, 2.793, -5.564], [0.006, -0.008, -5.559], [-1.626, 2.804, -5.514], [-3.26, 5.614, -5.564], [-6.467, -3.737, -4.898], [-1.636, 4.691, -4.902], [-4.844, -0.944, -4.912], [-6.474, 1.878, -4.886], [-1.626, -0.937, -4.898], [-3.236, 1.842, -4.89], [-4.868, 4.675, -4.9], [-6.478, -3.74, -2.929], [-1.619, 4.675, -2.929], [-4.858, -0.935, -2.929], [-6.478, 1.87, -2.929], [-1.619, -0.935, -2.929], [-3.239, 1.87, -2.929], [-4.858, 4.675, -2.929], [-4.858, -2.805, -2.296], [-6.478, 0.0, -2.296], [-3.239, 0.0, -2.296], [-4.858, 2.805, -2.296], [0.0, 0.0, -2.296], [-1.619, 2.805, -2.296], [-3.239, 5.61, -2.296], [-4.858, -2.805, -0.316], [-6.478, 0.0, -0.316], [-3.239, 0.0, -0.316], [-4.858, 2.805, -0.316], [0.0, 0.0, -0.316], [-1.619, 2.805, -0.316], [-3.239, 5.61, -0.316], [-6.478, -3.74, 0.316], [-1.619, 4.675, 0.316], [-4.858, -0.935, 0.316], [-6.478, 1.87, 0.316], [-1.619, -0.935, 0.316], [-3.239, 1.87, 0.316], [-4.858, 4.675, 0.316], [-6.478, -3.74, 2.296], [-1.619, 4.675, 2.296], [-4.858, -0.935, 2.296], [-6.478, 1.87, 2.296], [-1.619, -0.935, 2.296], [-3.239, 1.87, 2.296], [-4.858, 4.675, 2.296], [-4.858, -2.805, 2.929], [-6.478, 0.0, 2.929], [-3.239, 0.0, 2.929], [-4.858, 2.805, 2.929], [0.0, 0.0, 2.929], [-1.619, 2.805, 2.929], [-3.239, 5.61, 2.929], [-4.842, -2.857, 4.912], [-6.437, -0.024, 4.909], [-3.214, 0.068, 4.909], [-4.858, 2.791, 4.926], [-0.004, -0.023, 4.954], [-1.612, 2.789, 4.912], [-3.223, 5.598, 4.899], [-6.486, -3.768, 5.579], [-1.608, 4.684, 5.525], [-4.763, -0.971, 5.451], [-6.444, 1.864, 5.6], [-1.678, -0.937, 5.556], [-3.23, 1.903, 5.723], [-4.81, 4.624, 5.649], [-6.295, 0.093, 7.582], [-4.447, -3.057, 7.636], [-3.429, 5.233, 7.818], [-7.836, 1.94, 7.698], [-1.388, 3.503, 7.666], [-4.772, -1.048, 7.471], [-6.424, -3.552, 7.618], [-1.701, -1.175, 7.548], [-3.508, 2.14, 8.151], [-3.273, -0.544, 8.664], [-4.29, 1.019, 9.466], [-7.933, 2.639, 9.44], [-4.526, -3.341, 9.581], [-1.702, 2.834, 9.528], [-6.456, -3.819, 9.837], [-3.049, 5.215, 9.945], [-2.802, -1.183, 10.511], [-7.025, 0.346, 10.718], [-2.372, 7.256, 10.936], [-4.792, 5.162, 11.042], [-5.063, 1.071, 11.311], [-1.696, 4.13, 11.147], [-6.307, -2.382, 11.413], [-0.825, 0.818, 11.525], [-5.536, 3.124, 11.529], [-3.307, -0.976, 12.619], [-3.756, 3.224, 12.774], [-7.283, 0.532, 12.853], [-2.019, 1.265, 13.182], [-5.683, -1.698, 13.249], [-6.479, 2.922, 13.435], [-3.167, 5.595, 13.681], [-4.794, 0.892, 14.497], [-1.499, 3.655, 14.636], [-3.978, -3.319, 14.662], [-0.713, -0.516, 14.767], [-7.132, 0.399, 15.573], [-3.944, 3.145, 15.498], [-6.408, -3.785, 15.571], [-3.212, -0.921, 15.507], [-6.374, 2.746, 16.6], [-3.15, 5.547, 16.62], [-5.569, -1.457, 16.618], [-2.347, 1.346, 16.613], [-1.539, 3.681, 17.572], [-4.753, 0.887, 17.588], [-0.728, -0.526, 17.573], [-3.941, -3.334, 17.55], [-7.189, 0.408, 18.605], [-3.95, 3.214, 18.589], [-6.388, -3.792, 18.576], [-3.144, -0.991, 18.584], [-2.319, 1.352, 19.629], [-5.584, -1.469, 19.583], [-3.136, 5.549, 19.596], [-6.397, 2.752, 19.594]]}}], "notes_on_the_results": {"notes": ["in cell 1 one or more of the contact's atoms have at least four O neighbours, as in their oxide, which the mixed layer's thickness can miss; the barrier is that of this reacted interface", "in cell 1 the two interfaces together hold much more O than the semiconductor's formula gives, as the search could add and remove atoms; a real contact with less O to draw on could have another barrier", "at electron barriers under 0.37 eV the Fermi level is inside r²SCAN's own conduction band, whose electrons may hold the barrier up", "in its cell the two crystals have mixed, so the interface isn't abrupt: the barrier there is that of the mixed layer found, and not of the contact's own crystal and face, and the interface energy includes the heat of that reaction, as far as this thin cell and short search let it go", "the search could add or remove atoms at the chemical potentials given, as if from a reservoir, and the interface energy includes what that gained; had the two crystals been their only source, with pure elements left over, the same cells would give 0.29 J/m², or less if those elements reacted in turn"]}, "run_times": ["structure search with the learned potential PET-MAD (171 atoms): 719 s on 16 vCPUs (AMD EPYC).", "r²SCAN relaxation in our DFT code (171 atoms): 341 s on 16 vCPUs (AMD EPYC).", "r²SCAN single point in our DFT code (171 atoms): 1,391 s on 16 vCPUs (AMD EPYC)."]}